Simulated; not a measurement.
{"formula": "Cu2ZnSiSe4", "space_group": "I-42m", "property": "effective masses", "method": {"name": "r²SCAN without spin–orbit coupling or phonons, as the bare bands' conductivity masses, averaged over each edge's carriers at 300 K", "program": "The DFT code and BoltzTraP2 26.3.1"}, "notes": ["A carrier's mass is the harmonic mean over directions.", "The distance to the next band is the least at one k-point, among the states within 0.1 eV of the edge.", "Spin–orbit coupling splits a degenerate valence top, and can make the holes' density-of-states mass lighter.", "The remaining notes are on the crystal's structure and ground state.", "r²SCAN puts Cu's and Ag's filled d levels too high, so such a compound's gap is typically 0.6 to 1.1 eV too narrow, and can close."], "caution": "Some of these results are doubtful; see the notes after them.", "structure": {"cell": {"a": 5.521, "c": 11.083}, "sites": [["Cu", "4d", 0, 0.5, 0.25], ["Zn", "2a", 0, 0, 0], ["Si", "2b", 0, 0, 0.5], ["Se", "8i", 0.2367, 0.2367, 0.3748]], "relaxed_in": "r²SCAN", "starting_structure": "a calculated one from the Materials Project"}, "values": {"electron_mass_mₑ": 0.14, "electron_masses_by_direction_mₑ": {"in the ab plane": 0.13, "along c": 0.16}, "electron_density_of_states_mass_mₑ": 0.13, "effective_density_of_conduction_states_at_300_K_per_cm3": 1.2e+18, "conduction_bottom_at": "Γ", "distance_to_the_next_conduction_band_eV": 0.99, "hole_mass_mₑ": 0.72, "hole_masses_by_direction_mₑ": {"in the ab plane": 0.71, "along c": 0.73}, "hole_density_of_states_mass_mₑ": 1.4, "effective_density_of_valence_states_at_300_K_per_cm3": 4.3e+19, "valence_top_at": "Γ", "distance_to_the_next_valence_band_eV": 0.0}, "ground_state": {"method": "r²SCAN", "program": "dft", "energy_above_hull_meV_per_atom": 6, "magnetic_order": "none"}, "notes_on_the_results": {"notes": ["Two bands meet at the valence top.", "The gap of these bands, 0.80 eV, is well under HSE06's with spin–orbit coupling, 1.53, so a light band's mass is probably too light.", "The remaining notes are on the crystal's structure and ground state.", "Another structure of this formula, one from the Materials Project in space group I-4, lies 6 meV per atom below the crystal."], "on_the_method": {"known_error": "These bands' gap is far from HSE06's, which our tests don't cover, and a light band's mass can then be off by a factor of two or more."}}, "run_times": {"this_property": ["r²SCAN single point with band energies, 2 runs (8 atoms, 147 k-points): 15 s (bands at 46 k-points) and 21 s (bands at 88 k-points) on 4 vCPUs (AMD EPYC).", "r²SCAN single point with band energies, 4 runs (8 atoms, 147 k-points): from 10 s (bands at 320 k-points) to 16 s (bands at 252 k-points) on 16 vCPUs (AMD EPYC), summing to 53 s.", "BoltzTraP2, band interpolation and Boltzmann transport (8 atoms, 4 bands, 549 irreducible k-points): 19 s on 4 vCPUs (Intel Xeon).", "Together these used 18 vCPU-minutes."]}}